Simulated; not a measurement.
{"molecule": "Ti(OH)", "what": "The cross section and rate for the ionisation of hydroxotitanium by electrons, with its polarisability, in the gas", "formula": "HOTi", "ligands": {"OH": "hydroxo"}, "about": "Each species is calculated as one molecule in vacuum, in its lowest form found. Molecules are chosen to fill series, and some have never been made.", "series": ["The ions of M(OH), in the gas", "The ions of TiX, in the gas", "The ions of TiFₙ(OH), in the gas", "The ions of TiClₙ(OH), in the gas", "The ions of Ti(NMe2)ₙ(OH), in the gas", "The ions of Ti(OH)ₙ, in the gas"], "method": {"structure": "The lowest form found of the neutral, a quartet, from starts that the learned potential OrbMol-v2 proposed. It was relaxed in ωB97X-D3(BJ), in PySCF.", "cross_section": "The binary-encounter-Bethe (BEB) model of Kim and Rudd (Phys. Rev. A 50, 3954), a formula with no fitted constant, on the binding and kinetic energies of Hartree–Fock orbitals from PySCF 2.15.1. Those are in def2-TZVP. The level with the largest share (93%) of the orbital that ωB97X-D3(BJ)'s ion lacks is moved to ωB97M-V's vertical ionisation energy, as is any that lies above that, and the others keep Hartree–Fock's energies, which are often too deep. The rates depend strongly on those levels, so they're rougher than the peak. It's the total over all the ions that a collision gives, but leaves out excitation followed by autoionisation. Orbitals of like energies are listed together. Atoms beyond Ne have that basis uncontracted, and SBKJC core potentials, after Huo and Kim (Chem. Phys. Lett. 319, 576). Ionisation from those cores is left out.", "on_G₀W₀'s_levels": "The same sum, on ωB97X-D3(BJ)'s orbitals in that basis, with their binding energies from PySCF's G₀W₀ (density-fitted, by analytic continuation), and with no level moved. Each estimates a band of the photoelectron spectrum, without spin–orbit coupling, though beyond about 20 eV a real band often breaks up into satellites. Levels that DFT puts deeper than 40 eV only keep DFT's energies, and are marked so. A level's make-up is Löwdin's, in the free atoms' orbitals. Each spin has levels of its own, which only roughly stand for the ion's multiplets.", "dipole_and_polarisability": "ωB97M-V without its VV10 term, in PySCF, with all electrons in x2c-TZVPPall and diffuse functions. The polarisability is the electronic part alone, from the dipole in small static fields."}, "checks_against_measurements": ["On 1 measured peak cross section of a transition metal's compound, BEB on Hartree–Fock's levels is off by 0.30 Å² (2.0%), but that is too few to judge. BEB on G₀W₀'s levels is off by 9.7%.", "The rates, and the cross sections away from the peak, aren't checked.", "On 23 measured first photoelectron bands of transition metals' compounds (mostly closed shells), G₀W₀ is off by a mean of 0.25 eV (2.6%) and at most 0.7 eV, which passes the limit of 5% that was set beforehand. Their deeper levels aren't checked.", "On 16 measured polarisabilities (of hydrides, halides, three metallocenes and OsO4), ωB97M-V is off by a mean of 0.31 Å³ (3.6%), which passes the limit of 6% that was set beforehand, as do its trends. It had no case like this one, so this counts as unchecked."], "doubts": ["Some of these results are doubtful; see the notes after them."], "vertical_ionisation_energy_eV": {"ωB97M-V": 6.43, "PBE0-D3(BJ)": 6.6, "r²SCAN-D4": 6.63, "B2GP-PLYP-D3(BJ)": 6.49, "CCSD(T)": 6.55}, "Hartree–Fock_orbitals_[binding_eV,kinetic_eV,electrons]": [[6.3, 10.0, 1, "moved to the ionisation energy"], [10.0, 97.1, 1], [10.2, 95.6, 1], [12.4, 57.4, 2], [12.7, 60.7, 2], [16.8, 55.0, 2], [33.7, 74.6, 2], [45.3, 64.9, 2], [46.5, 63.8, 1], [50.2, 64.7, 3], [76.0, 36.6, 1], [79.8, 36.7, 1], [557.5, 794.4, 2]], "BEB_cross_section_Å²": {"8 eV": 0.571, "10 eV": 1.2, "12 eV": 1.79, "15 eV": 2.7, "20 eV": 3.92, "30 eV": 5.29, "50 eV": 6.14, "70 eV": 6.28, "100 eV": 6.07, "200 eV": 4.91, "500 eV": 2.98, "1000 eV": 1.84}, "its_peak": {"eV": 68, "Å²": 6.28}, "BEB_rate_coefficient_for_Maxwellian_electrons_m³_per_s": {"kT = 2 eV": {"value": 1.3e-15, "with_the_methods'_highest_and_lowest_ionisation_energies": [1.1e-15, 1.3e-15]}, "kT = 3 eV": {"value": 5.4e-15, "with_the_methods'_highest_and_lowest_ionisation_energies": [4.9e-15, 5.4e-15]}, "kT = 5 eV": {"value": 2e-14, "with_the_methods'_highest_and_lowest_ionisation_energies": [1.8e-14, 2e-14]}, "kT = 10 eV": {"value": 6.5e-14, "with_the_methods'_highest_and_lowest_ionisation_energies": [6.2e-14, 6.5e-14]}}, "on_G₀W₀'s_levels": {"G₀W₀_levels_[binding_eV,kinetic_eV,electrons,make-up]": [[6.6, 16.6, 1, "84% Ti 4s"], [7.1, 96.2, 1, "87% Ti 3d"], [7.3, 97.2, 1, "90% Ti 3d"], [11.1, 58.9, 3, "90% O 2p"], [11.3, 60.8, 1, "86% O 2p"], [15.7, 57.6, 2, "70% O 2p"], [29.2, 75.2, 2, "74% O 2s"], [40.5, 64.5, 2, "100% Ti 3p", "DFT's"], [41.6, 63.5, 1, "97% Ti 3p", "DFT's"], [43.1, 64.5, 3, "99% Ti 3p", "DFT's"], [66.2, 36.4, 1, "99% Ti 3s", "DFT's"], [68.1, 36.6, 1, "99% Ti 3s", "DFT's"], [521.5, 793.8, 2, "100% O 1s", "DFT's"]], "BEB_cross_section_Å²": {"8 eV": 0.478, "10 eV": 1.23, "12 eV": 1.95, "15 eV": 3.05, "20 eV": 4.48, "30 eV": 6.06, "50 eV": 7.19, "70 eV": 7.4, "100 eV": 7.19, "200 eV": 5.82, "500 eV": 3.53, "1000 eV": 2.17}, "its_peak": {"eV": 70, "Å²": 7.4}, "BEB_rate_coefficient_for_Maxwellian_electrons_m³_per_s": {"kT = 2 eV": 1.3e-15, "kT = 3 eV": 5.7e-15, "kT = 5 eV": 2.2e-14, "kT = 10 eV": 7.3e-14}, "agreement": "Its first level, at 6.59 eV, is 2% above ωB97M-V's vertical ionisation energy. Its peak is 18% above that on Hartree–Fock's levels, and its rate at kT = 3 eV is 5% above theirs."}, "in_ωB97M-V": {"dipole_moment_D": 1.31, "mean_polarisability_Å³": 14.9}, "atoms_in_ωB97X-D3(BJ)_Å": "Ti 0.000 0.000 0.000; O -0.167 -1.204 1.388; H -0.361 -1.243 2.324", "notes_on_the_results": {"doubts": ["The doublet of Ti(OH) lies too close to its quartet to be sure of its spin."]}, "run_times": ["ωB97X-D3(BJ) relaxations of a neutral species, with its vibrations, and its single points in four functionals and with spin–orbit coupling, and its ions at that structure, its Hartree–Fock orbitals and its dipole in small fields, in PySCF (3 atoms): 258 s on 4 vCPUs (AMD EPYC).", "ωB97X-D3(BJ) single points of a neutral and its cation, with the neutral's Hartree–Fock orbitals and G0W0 levels, in PySCF (3 atoms): 24 s on 4 vCPUs (Intel Xeon)."]}